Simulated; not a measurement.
{"formula": "Y3Au7Al4", "space_group": "C2/m", "property": "orbital make-up of the electronic states", "method": {"name": "r²SCAN, with Löwdin's projections of the states", "program": "our DFT code", "known_error": "In our tests on 61 crystals, our DFT code and VASP agreed within 0.05 eV on a centre and 1 point on a share nine times in ten, but another choice of orbitals often changes a share by 10 to 60% of itself, and typically moves a centre by 0.1 eV, or by 0.3 for an early metal's d and 0.7 for a metal's p."}, "notes": ["Our DFT code projects the states on free atoms' orbitals, made orthogonal by Löwdin's method, and our own script averages over energy, so counts and shares are approximate.", "A shell's centre is the mean energy of the middle 80% of its filled states, over all its element's atoms, and its marks are the means around their 10% and 90% points. Its count includes its share of the bonds, so a formally empty shell has one too.", "Energies are from the Fermi level, and states are counted down to −12 eV, or −17 for Y 4d and Al 3p. A shell may have gaps between its marks, so its centre is a mean and needn't be a level. Weight in a distant band can pull a mark far out, and the centre too.", "Densities of states are of both spins, and are converged to about 5%, except beside narrow peaks and in dips. Those at the Fermi level are averaged over about 0.1 eV, so beside a steep edge they take in its tail.", "The rest of the states lies in shells that aren't named, such as most elements' outer s, or in no orbital, as between the atoms. Most metals' empty p shells aren't projected on, so their neighbours' counts and shares take in part of that weight.", "The d shell of Y is wide enough to take in part of the neighbours' states, so its weight in the filled states and at the Fermi level can be too high.", "These states are calculated without spin–orbit coupling, which would split Au 5d."], "values": {"filled_shells": {"Y 4d": {"electrons_per_atom": 2.1, "centre_eV": -2.74, "lower_mark_eV": -6.9, "upper_mark_eV": -0.3}, "Au 5d": {"electrons_per_atom": 9.6, "centre_eV": -5.29, "lower_mark_eV": -6.6, "upper_mark_eV": -3.7}, "Al 3p": {"electrons_per_atom": 2.5, "centre_eV": -3.35, "lower_mark_eV": -7.0, "upper_mark_eV": -0.4}}, "states_at_the_fermi_level_per_eV_per_atom": 0.43, "mean_states_per_eV_per_atom_in_ranges_from_the_fermi_level": {"−1.5 to 0 eV": 0.43, "−0.3 to 0 eV": 0.48, "0 to 0.3 eV": 0.47, "0 to 1.5 eV": 0.41}, "shares_at_the_fermi_level_percent": {"Y 4d": 38, "Al 3p": 32, "Au 5d": 11, "the rest": 19}, "states_at_the_fermi_level_per_eV_per_atom_of_its_element": {"Y 4d": 0.76, "Au 5d": 0.096, "Al 3p": 0.49}}, "structure": {"cell": {"a": 16.263, "b": 4.345, "c": 9.463, "beta": 125.68}, "sites": [["Y", "2a", 0, 0, 0], ["Y", "4i", 0.3182, 0, 0.3236], ["Au", "2c", 0, 0, 0.5], ["Au", "4i", 0.137, 0, 0.4014], ["Au", "4i", 0.3166, 0, 0.9416], ["Au", "4i", 0.4961, 0, 0.271], ["Al", "4i", 0.1297, 0, 0.8534], ["Al", "4i", 0.3249, 0, 0.6833]], "relaxed_in": "r²SCAN", "starting_structure": "a calculated one from the Alexandria database"}, "ground_state": {"method": "r²SCAN", "program": "our DFT code", "energy_above_hull_meV_per_atom": 48, "magnetic_order": "none"}, "notes_on_the_results": {"notes": ["Within 1.5 eV of the Fermi level the density of states, per eV and atom and averaged over about 0.1 eV, is highest (0.50) at −0.20 eV. Within 1.5 eV of the Fermi level it is lowest (0.28) at +1.05 eV."]}, "run_times": {"this_property": ["Our DFT code, r²SCAN single point with density of states (14 atoms, 9×9×9 k-mesh, 17×17×17 k-mesh for the density of states): 19 min on 16 vCPUs (AMD EPYC)."]}}